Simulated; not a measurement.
{"material": "amorphous SiO₂/largely crystalline HfO₂ with an oxide layer of Dy, at 3.6×10¹⁴ cations/cm²", "family": "thinner and thicker dipole layers between amorphous silica and largely crystalline hafnia", "design": {"dopant": "Dy", "codopant": null, "share": 50, "cations": 4}, "added_cations_1e14_per_cm2": {"Dy": 3.63}, "method": "Learned potentials made this structure. NEP89 quenched the two films, and PET-MAD relaxed them, and then, with every mass set to 25 u, melted the middle of the stack at 5000 K, held it at 3200 K for 4.5 ps, cooled it to 1400 K in 9 ps and then to 100 K, and relaxed it. r²SCAN in our DFT code at 500 eV (PAW, Γ point, dipole correction) then relaxed it for up to 12 steps, towards 0.12 eV/Å. Atoms tagged 0 stayed where the potentials put them, and those tagged 2 moved as one body. The undoped stacks' and crystalline oxides' values were calculated beforehand in our DFT code, with the same PAW files. A threshold shift is the vacuum step of a blank, which is the same stack with a layer of HfO₂, less this stack's. The learned potential is poor for open 4f shells, so it melted Y in place of Dy, and only the DFT relaxation tells the two apart. There Dy is trivalent, with its 4f electrons held in the core, so their levels are left out of the gap. The blank's layer has as many cations as this one. What HSE06 adds to the blank is taken from a blank with eight. No cell was tested for whether bonds still join the silica to the hafnia.", "check_against_measurements": "At this dose the method failed its check. With La, Al and Y, mean shifts from the blank were 0.165 V off, where predicting no shift gives 0.166, though the three came out in the measured order. From the stack with no layer, which wasn't the check's zero, they were 0.05 V off. The measured values were interpolated or scaled from other doses, and the other elements and quantities are unchecked at this one. Measured with Dy alone, in other stacks: about −0.25 V from a 1 nm cap, of which an unknown share reached the interface (Van Elshocht et al., Journal of Vacuum Science and Technology B 27, 209, 2009).", "limits": "There is no silicon channel, gate metal or fixed charge, and the layer was put at the interface by hand. The potentials have no explicit long-range electrostatics. PET-MAD's energies favour large dipoles more than r²SCAN's do, so it probably exaggerates differences between layers. The slab's free faces can set its gap. The melt's height is fixed by an assumed volume for each oxide, which the added thickness mostly repeats.", "note": "This is one small glass. Its step scatters from glass to glass by 0.6 to 1.2 V, depending on the layer, so only the mean of many is a prediction. A state's shares are as our DFT code divides it among the atoms, and another division would give other shares.", "caution": "Some of these results are doubtful; see the notes after them.", "zero_of_the_shifts": "The blank only adds HfO₂ to HfO₂, which should shift nothing, yet its vacuum step lies 0.21 ± 0.05 V from that of the stack with no layer, for an unknown cause. So the zero of these shifts is unsure by about that much, and those from the blank were mostly more negative than the measured ones. This layer's mean shift is negative from the blank and positive from the stack with no layer, so the calculation doesn't show which way it moves a threshold.", "threshold_shift_of_all_cells_V": {"mean": -0.096, "standard_error": 0.072, "cells": 127, "mean_from_the_stack_with_no_layer": 0.116}, "r2SCAN": {"vacuum_step_hafnia_less_silica_eV": -2.41, "slab_gap_eV": 3.153, "highest_filled_state_shares": {"O": 0.95, "Si": 0.04, "Hf": 0.0, "Dy": 0.01}, "lowest_empty_state_shares": {"O": 0.41, "Si": 0.0, "Hf": 0.59, "Dy": 0.0}, "threshold_shift_V": 2.085, "largest_force_left_eV_per_angstrom": 0.082, "dopants": {"Dy": {"effective_coordination_number": 4.87, "oxygen_bond_angstrom": 2.238, "share_of_its_oxygens_on_Si": 0.5, "share_of_its_oxygens_on_Hf": 0.67}}, "Si_O_Si_bridges": 43, "oxygens_on_one_Si": 10, "O_O_bonds": 0}, "structure_from_the_learned_potentials": {"cell_angstrom": [10.5, 10.5, 28.0], "elements": "O Si O O O O Si O O O Si O O O Si O O Si O Si O Si O O O Si O Si Si O Si Si O O O O Si O O O O O Si O O O O O Si Si Si Si O O O O O O O O Si O O Si Si Si O O Si O Si O Hf O O O Hf Hf Hf O O O Hf Hf O O O Hf Hf O O Hf O O O O Hf O O Hf Hf Hf O O O O O O Hf O Hf O O O O O Hf O Hf Hf O Hf O Hf O O O O O O Hf O Hf O O O O O Hf Hf O O O O Dy O O Dy O O Dy O O Dy", "tags": "1010111101100101101110101000101111011100001000010010101001000001011011002222222111221221121211111221122211222111212121212121212122112212121112111111111111", "positions_angstrom": [[7.0, 2.216, 13.649], [9.276, 6.598, 8.831], [1.264, 9.805, 10.182], [2.996, 5.014, 5.114], [8.009, 2.3, 11.099], [7.244, 7.856, 11.604], [9.156, 4.997, 14.046], [0.175, 10.459, 12.49], [1.563, 6.036, 6.845], [8.868, 6.208, 10.364], [0.32, 0.385, 10.902], [9.256, 2.443, 7.398], [2.486, 1.594, 8.838], [0.123, 8.635, 14.481], [8.118, 1.306, 7.287], [9.392, 0.311, 10.121], [4.523, 5.87, 12.312], [5.619, 5.34, 8.385], [3.464, 10.23, 11.507], [2.816, 9.337, 10.288], [9.054, 3.67, 13.128], [3.418, 9.474, 7.368], [4.408, 3.295, 11.949], [8.483, 7.932, 8.312], [5.582, 9.388, 12.856], [4.455, 5.193, 5.816], [5.246, 6.572, 5.454], [1.819, 4.564, 6.181], [7.062, 9.362, 12.187], [4.248, 5.209, 7.474], [4.164, 10.176, 12.933], [1.67, 2.808, 9.708], [8.441, 6.164, 13.154], [1.663, 4.157, 17.2], [0.328, 7.123, 8.777], [8.303, 9.598, 13.229], [9.908, 9.163, 13.132], [2.358, 4.057, 10.432], [0.644, 3.569, 8.685], [4.739, 2.2, 7.531], [10.146, 8.079, 6.403], [4.772, 8.794, 6.792], [8.605, 6.99, 11.77], [6.522, 4.073, 7.865], [7.016, 1.912, 6.253], [3.622, 9.763, 8.97], [6.17, 6.789, 7.912], [6.961, 10.415, 10.969], [5.922, 2.996, 6.774], [5.887, 7.631, 6.539], [7.912, 0.97, 10.196], [8.675, 8.676, 6.887], [4.27, 1.18, 13.579], [8.685, 10.321, 6.935], [0.884, 1.893, 10.822], [0.257, 4.085, 6.078], [2.465, 3.141, 6.702], [0.192, 5.394, 14.253], [2.119, 8.528, 7.221], [7.323, 1.287, 8.702], [10.026, 3.853, 7.531], [3.101, 0.407, 6.635], [5.366, 3.873, 5.514], [5.276, 4.659, 11.537], [0.922, 7.451, 7.284], [7.677, 3.061, 12.485], [6.778, 4.358, 12.019], [9.201, 5.213, 7.932], [4.03, 2.812, 13.447], [5.301, 5.106, 9.958], [3.167, 1.871, 7.383], [7.318, 8.254, 6.049], [9.66, 2.383, 21.357], [8.305, 9.386, 22.817], [3.054, 5.882, 22.827], [8.304, 5.882, 22.819], [9.673, 5.881, 21.35], [7.003, 4.13, 22.456], [9.672, 9.384, 21.348], [9.989, 5.427, 19.08], [7.066, 9.761, 18.582], [9.578, 2.273, 19.295], [1.758, 7.632, 22.457], [7.01, 7.633, 22.448], [10.314, 9.3, 19.258], [8.246, 0.646, 20.867], [5.855, 2.384, 22.885], [0.306, 0.718, 18.713], [7.059, 7.785, 19.043], [2.996, 4.125, 20.876], [7.446, 3.332, 17.85], [1.75, 0.634, 22.464], [5.404, 7.832, 17.906], [1.951, 8.045, 17.371], [5.887, 8.28, 15.276], [10.4, 6.391, 16.673], [1.179, 6.916, 15.034], [0.602, 2.383, 22.886], [5.525, 4.13, 21.072], [1.38, 4.241, 19.092], [5.701, 4.227, 18.738], [4.42, 5.883, 21.354], [0.277, 4.13, 21.074], [5.865, 5.888, 22.877], [1.811, 2.203, 19.147], [5.043, 4.342, 16.936], [3.009, 7.635, 20.873], [5.524, 0.637, 21.072], [4.408, 2.384, 21.364], [4.452, 5.809, 19.297], [3.421, 0.978, 18.436], [6.676, 1.007, 16.659], [5.866, 9.381, 22.878], [9.34, 0.666, 17.375], [5.535, 7.634, 21.06], [3.901, 9.485, 19.29], [7.003, 0.635, 22.456], [1.704, 0.329, 17.396], [4.42, 9.384, 21.356], [3.249, 4.048, 15.968], [3.046, 2.386, 22.845], [3.469, 7.594, 18.646], [8.247, 4.124, 20.868], [8.7, 5.408, 17.489], [0.613, 5.886, 22.881], [8.636, 7.462, 17.916], [3.054, 9.386, 22.828], [4.759, 2.407, 19.225], [0.276, 0.637, 21.073], [2.995, 0.646, 20.878], [7.829, 1.253, 18.352], [4.112, 10.222, 16.791], [1.752, 4.13, 22.463], [8.297, 2.384, 22.836], [3.349, 9.395, 14.092], [0.287, 7.633, 21.064], [3.517, 2.139, 16.72], [8.26, 7.635, 20.863], [5.904, 9.536, 16.706], [0.327, 7.435, 18.366], [1.846, 6.237, 19.132], [0.612, 9.38, 22.88], [7.102, 5.735, 18.732], [8.345, 4.751, 15.5], [4.348, 7.256, 14.105], [3.063, 6.094, 15.592], [2.584, 2.925, 14.239], [6.613, 2.975, 15.633], [9.896, 7.967, 11.993], [2.929, 7.768, 10.492], [2.618, 0.606, 15.413], [2.211, 6.988, 13.327], [4.873, 3.714, 14.505], [2.408, 6.006, 11.415]]}, "structure_after_r2SCAN": {"cell_angstrom": [10.5, 10.5, 28.0], "elements": "O Si O O O O Si O O O Si O O O Si O O Si O Si O Si O O O Si O Si Si O Si Si O O O O Si O O O O O Si O O O O O Si Si Si Si O O O O O O O O Si O O Si Si Si O O Si O Si O Hf O O O Hf Hf Hf O O O Hf Hf O O O Hf Hf O O Hf O O O O Hf O O Hf Hf Hf O O O O O O Hf O Hf O O O O O Hf O Hf Hf O Hf O Hf O O O O O O Hf O Hf O O O O O Hf Hf O O O O Dy O O Dy O O Dy O O Dy", "tags": "1010111101100101101110101000101111011100001000010010101001000001011011002222222111221221121211111221122211222111212121212121212122112212121112111111111111", "positions_angstrom": [[7.054, 2.238, 13.488], [9.276, 6.598, 8.831], [1.232, 9.813, 10.155], [2.996, 5.014, 5.114], [8.002, 2.447, 10.939], [7.295, 7.933, 11.472], [9.146, 5.026, 13.916], [0.184, 10.499, 12.484], [1.563, 6.036, 6.845], [8.906, 6.205, 10.366], [0.319, 0.413, 10.888], [9.256, 2.443, 7.398], [2.486, 1.594, 8.838], [0.119, 8.716, 14.465], [8.118, 1.306, 7.287], [9.378, 0.343, 10.144], [4.319, 5.762, 12.24], [5.619, 5.34, 8.385], [3.427, 10.317, 11.435], [2.787, 9.359, 10.268], [9.069, 3.766, 12.917], [3.418, 9.474, 7.368], [4.437, 3.173, 11.753], [8.483, 7.932, 8.312], [5.557, 9.344, 12.719], [4.455, 5.193, 5.816], [5.246, 6.572, 5.454], [1.819, 4.564, 6.181], [7.065, 9.398, 12.126], [4.248, 5.209, 7.474], [4.169, 10.161, 12.825], [1.68, 2.818, 9.702], [8.416, 6.252, 13.117], [1.508, 4.144, 16.924], [0.328, 7.123, 8.777], [8.291, 9.609, 13.194], [9.9, 9.203, 13.107], [2.354, 4.075, 10.428], [0.644, 3.569, 8.685], [4.739, 2.2, 7.531], [10.146, 8.079, 6.403], [4.772, 8.794, 6.792], [8.622, 7.047, 11.725], [6.522, 4.073, 7.865], [7.016, 1.912, 6.253], [3.622, 9.763, 8.97], [6.17, 6.789, 7.912], [6.953, 10.541, 11.008], [5.922, 2.996, 6.774], [5.887, 7.631, 6.539], [7.916, 1.038, 10.185], [8.675, 8.676, 6.887], [4.304, 1.146, 13.501], [8.685, 10.321, 6.935], [0.898, 1.909, 10.82], [0.257, 4.085, 6.078], [2.465, 3.141, 6.702], [0.181, 5.398, 14.157], [2.119, 8.528, 7.221], [7.323, 1.287, 8.702], [10.026, 3.853, 7.531], [3.101, 0.407, 6.635], [5.366, 3.873, 5.514], [5.184, 4.627, 11.468], [0.922, 7.451, 7.284], [7.67, 3.154, 12.344], [6.693, 4.433, 12.007], [9.201, 5.213, 7.932], [3.967, 2.74, 13.233], [5.285, 5.142, 9.933], [3.167, 1.871, 7.383], [7.318, 8.254, 6.049], [9.46, 2.336, 21.056], [8.105, 9.339, 22.517], [2.854, 5.835, 22.526], [8.104, 5.835, 22.518], [9.472, 5.834, 21.049], [6.803, 4.083, 22.155], [9.472, 9.337, 21.048], [9.794, 5.409, 18.839], [6.862, 9.734, 18.324], [9.397, 2.245, 19.003], [1.558, 7.585, 22.156], [6.809, 7.586, 22.148], [10.126, 9.28, 18.976], [8.046, 0.599, 20.566], [5.655, 2.338, 22.584], [0.123, 0.682, 18.404], [6.836, 7.747, 18.774], [2.796, 4.078, 20.575], [7.279, 3.308, 17.622], [1.55, 0.587, 22.163], [5.206, 7.795, 17.609], [1.713, 7.978, 17.034], [5.835, 8.265, 15.065], [10.178, 6.362, 16.468], [1.126, 6.957, 15.002], [0.402, 2.336, 22.586], [5.325, 4.083, 20.771], [1.199, 4.207, 18.806], [5.531, 4.175, 18.477], [4.22, 5.836, 21.054], [0.076, 4.083, 20.773], [5.664, 5.841, 22.576], [1.626, 2.172, 18.844], [4.869, 4.256, 16.695], [2.809, 7.588, 20.572], [5.324, 0.59, 20.772], [4.208, 2.337, 21.063], [4.255, 5.76, 19.0], [3.238, 0.938, 18.128], [6.489, 1.006, 16.422], [5.666, 9.334, 22.578], [9.144, 0.628, 17.09], [5.335, 7.587, 20.76], [3.687, 9.413, 18.987], [6.803, 0.588, 22.155], [1.517, 0.273, 17.104], [4.22, 9.337, 21.056], [3.1, 3.999, 15.693], [2.846, 2.338, 22.544], [3.279, 7.526, 18.3], [8.047, 4.077, 20.567], [8.499, 5.386, 17.261], [0.413, 5.839, 22.58], [8.431, 7.446, 17.682], [2.854, 9.339, 22.528], [4.575, 2.351, 18.941], [0.076, 0.59, 20.772], [2.795, 0.599, 20.577], [7.646, 1.212, 18.092], [3.935, 10.212, 16.507], [1.551, 4.083, 22.162], [8.097, 2.338, 22.535], [3.308, 9.365, 13.934], [0.087, 7.586, 20.763], [3.304, 2.105, 16.448], [8.06, 7.588, 20.562], [5.734, 9.534, 16.458], [0.106, 7.407, 18.128], [1.661, 6.203, 18.833], [0.412, 9.333, 22.579], [6.892, 5.712, 18.484], [8.247, 4.691, 15.298], [4.257, 7.215, 13.953], [3.031, 6.094, 15.509], [2.486, 2.842, 13.954], [6.502, 2.966, 15.41], [9.926, 8.005, 11.968], [2.929, 7.804, 10.539], [2.41, 0.566, 15.118], [2.12, 7.019, 13.287], [4.758, 3.692, 14.285], [2.209, 6.05, 11.359]]}, "notes_on_the_results": {"known_limit": "Where our DFT code holds a lanthanide's 4f shell in the core, it uses pslibrary's PAW files with an added f projector. That projector was set by agreement with VASP, so a repeat in VASP isn't wholly independent. "}, "run_times": ["melt and quench of 2 cells with the learned potential PET-MAD, 64 runs (154 atoms): 2,453 to 8,651 s each on 4 vCPUs (AMD EPYC, Intel Xeon).", "r²SCAN relaxation in our DFT code, 128 runs (154 atoms): 119 to 1,497 s each on 16 vCPUs (AMD EPYC, Intel Xeon).", "HSE06 single point in our DFT code, 4 runs (154 atoms): 420 to 805 s each on 16 vCPUs (AMD EPYC, Intel Xeon)."]}